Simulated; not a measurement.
{"formula": "LaBO3", "space_group": "P2_1/m", "property": "refractive index and optical absorption", "method": {"name": "r²SCAN by independent particles, moved to HSE06's gap, without excitons, local fields, phonons or spin–orbit coupling", "program": "dft", "known_error": "In our tests on 54 crystals with direct gaps over 1.2 eV, it missed the refractive index measured below the gap by 3% on average, while Abbe numbers were about a quarter too high, and absorption near the edge was often only half the measured."}, "notes": ["Local fields, which are strong in a molecule or a molecular ion, would lower the index most along its bonds, and can halve the birefringence. r²SCAN misplaces the f levels of La, so the transitions from or to them are unreliable.", "The onsets share the error of HSE06's gap. In our tests on 19 crystals other than halides to which it gave over 6 eV, HSE06 missed the measured gap, mostly an edge of absorption, by 0.65 eV on average, and was usually too narrow.", "Coordinates of k are in the reciprocal axes of the conventional cell.", "The remaining notes are on the crystal's structure and ground state.", "A real form can lie above another if it is made at high pressure or temperature. DFT can also misrank two forms, as r²SCAN puts rutile above anatase, and hcp Co above bcc.", "The gap in r²SCAN is typically 20 to 30% too narrow, by our tests."], "values": {"refractive_index_at_long_wavelengths": 1.8, "electronic_permittivity": 3.23, "refractive_index_at_589_nm": 1.82, "refractive_index_at_589_nm_by_polarisation": {"at 23° from c": 1.75, "along b": 1.84, "at 41° from a": 1.87}, "birefringence_at_long_wavelengths": 0.111, "birefringence_at_589_nm": 0.116, "abbe_number": 59, "onset_of_direct_absorption_at_1_per_μm_eV": 6.85, "onset_above_band_gap_eV": 0.59, "onset_of_direct_absorption_at_10_per_μm_eV": 7.25, "direct_absorption_at_589_nm_per_μm": 0, "efficiency_of_an_ideal_solar_cell_0.5_μm_thick_by_direct_absorption_percent": 0.0}, "measured": ["Measured on LaBO3 (Pnma): refractive index 1.877 (powder, at 589 nm, middle principal value, grain immersion in white light).", "Measured on LaBO3 (Pnma): refractive index 1.8 (at 589 nm, least principal value).", "Measured on LaBO3 (Pnma): refractive index 1.882 (at 589 nm, greatest principal value)."], "structure": {"cell": {"a": 4.187, "b": 5.09, "c": 6.339, "beta": 107.86}, "sites": [["La", "2e", 0.1199, 0.25, 0.2756], ["B", "2e", 0.4973, 0.25, 0.753], ["O", "2e", 0.8263, 0.25, 0.8837], ["O", "4f", 0.3421, 0.0173, 0.6721]], "relaxed_in": "r²SCAN", "starting_structure": "a measured one from the Crystallography Open Database"}, "ground_state": {"method": "r²SCAN", "program": "dft", "energy_above_hull_meV_per_atom": 16, "magnetic_order": "none"}, "notes_on_the_results": {"notes": ["Every transition is moved up by 1.58 eV, which makes the least direct gap 6.55 eV, as in HSE06. The band gap in HSE06 is 6.26 eV, and without phonons nothing is absorbed between the two.", "The transition across r²SCAN's least direct gap, at the zone-boundary point k = (0.5, 0, 0), is weak: its Kane energy 2|p|²/m is 0.04 eV, as a mean over polarisations. The first transition at that point whose mean Kane energy is 1 eV or more lies 2.99 eV higher.", "Direct absorption that is under 1 per μm, but can still matter in a thick piece, begins at the least direct gap of 6.55 eV.", "Some polarisation reaches 1 per μm at 6.66 eV, and at 7.02 eV all of them do, a spread of 0.36 eV.", "Up to 14 eV, the mean ε₂, smoothed, has a peak of 5.2 at 11.3 eV.", "The remaining notes are on the crystal's structure and ground state.", "The crystal lies 16 meV per atom above another structure of this formula, a measured one (COD 2208746) in space group Pnma."]}, "run_times": {"this_property": ["HSE06 single point with band energies (10 atoms, 40 k-points, bands at 3 k-points): 34 s on 16 vCPUs (Intel Xeon).", "r²SCAN single point with independent-particle optics, 2 runs (10 atoms, 150 k-points): 14 s (1 k-point for the optics, 43 empty bands) and 2.0 min (53 empty bands) on 4 vCPUs.", "Together these used 18 vCPU-minutes."]}}